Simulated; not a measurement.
{"formula": "LiBaCeBr6", "space_group": "P-31c", "property": "band gap", "method": {"name": "HSE06, without phonons or spin–orbit coupling", "program": "dft", "known_error": "We have no test on such magnets, and in our tests on 44 magnetic insulators of 3d metals HSE06 missed the measured gap by 0.7 eV on average."}, "notes": ["The remaining notes are on the crystal's structure and ground state.", "r²SCAN+U can choose the wrong magnetic order, or give one to a crystal that really has none."], "caution": "The crystal's structure or ground state is in some doubt; see the notes after the results.", "structure": {"cell": {"a": 7.309, "c": 14.013}, "sites": [["Li", "2c", "1/3", "2/3", 0.25], ["Ba", "2b", 0, 0, 0], ["Ce", "2d", "2/3", "1/3", 0.25], ["Br", "12i", 0.0146, 0.3682, 0.1339]], "relaxed_in": "r²SCAN+U (U = 1 eV on Ce)", "starting_structure": "a calculated one from the Alexandria database"}, "values": {"band_gap_eV": 4.81, "gap_type": "direct", "valence_top_at": "M", "conduction_bottom_at": "M", "least_direct_gap_eV": 4.81, "sizes_of_the_largest_moments_within_atomic_spheres_μB": {"Ce": 0.99}}, "ground_state": {"method": "r²SCAN+U", "program": "dft", "energy_above_hull_meV_per_atom": 45, "band_gap_eV": 2.14, "magnetic_order": "ferromagnetic", "kind_of_order_is_decided_in_this_method": false}, "notes_on_the_results": {"notes": ["Both edges belong to the majority spin.", "The remaining notes are on the crystal's structure and ground state.", "The magnetic order is undecided, since the lowest states are too close to rank with confidence. The spins lie 7.3 Å or more apart and hardly couple, so they would be paramagnetic at all but the lowest temperatures."]}, "run_times": {"this_property": ["HSE06 single point with band energies (18 atoms, 12 k-points, bands at 3 k-points, spin-polarised): 7.0 min on 16 vCPUs (Intel Xeon)."]}}